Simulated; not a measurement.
{"material": "amorphous SiO₂/largely crystalline HfO₂ with an oxide layer of 75% Sc and 25% Nb", "family": "dipole layers between amorphous silica and largely crystalline hafnia", "design": {"dopant": "Sc", "codopant": "Nb", "share": 25}, "added_cations_1e14_per_cm2": {"Nb": 1.81, "Sc": 5.44}, "method": "Learned potentials made this structure. NEP89 quenched the two films, and PET-MAD relaxed them, and then, with every mass set to 25 u, melted the middle of the stack at 5000 K, held it at 3200 K for 4.5 ps, cooled it to 1400 K in 9 ps and then to 100 K, and relaxed it. r²SCAN at 500 eV (PAW, Γ point, dipole correction) then relaxed it for up to 12 steps, towards 0.12 eV/Å. Atoms tagged 0 stayed where the potentials put them, and those tagged 2 moved as one body. The undoped stacks' and crystalline oxides' values were calculated beforehand in the DFT code, with the same PAW files. A threshold shift is the vacuum step of a blank, which is the same stack with a layer of HfO₂, less this stack's.", "check_against_measurements": "This method missed its check: for six elements, differences between mean shifts were 0.32 V off, where 0.25 was allowed and predicting no change gives 0.44. That supports a large change's direction, and not its size. The other quantities are unchecked. No measured shift was compared for Nb. Measured with Sc alone, in other stacks: −0.05 V for a whole film of its oxide, with fixed charge taken out (Adachi et al., ECS Transactions 11(4), 157, 2007).", "limits": "There is no silicon channel, gate metal or fixed charge, and the layer was put at the interface by hand. The potentials have no explicit long-range electrostatics. PET-MAD's energies favour large dipoles more than r²SCAN's do, so it probably exaggerates differences between layers. The slab's free faces can set its gap. The melt's height is fixed by an assumed volume for each oxide, which the added thickness mostly repeats.", "note": "This is one small glass. Its step scatters from glass to glass by 0.6 to 1.2 V, depending on the layer, so only the mean of many is a prediction. A state's shares are as the DFT code divides it among the atoms, and another division would give other shares.", "zero_of_the_shifts": "The blank only adds HfO₂ to HfO₂, which should shift nothing, yet its vacuum step lies 0.26 ± 0.05 V from that of the stack with no layer, for an unknown cause. So the zero of these shifts is unsure by about that much, and those from the blank were mostly more negative than the measured ones. This layer's mean shift is negative from the blank and positive from the stack with no layer, so the calculation doesn't show which way it moves a threshold.", "threshold_shift_of_all_cells_V": {"mean": -0.209, "standard_error": 0.058, "cells": 128, "mean_from_the_stack_with_no_layer": 0.055}, "r2SCAN": {"vacuum_step_hafnia_less_silica_eV": -0.861, "slab_gap_eV": 3.332, "highest_filled_state_shares": {"O": 0.94, "Si": 0.0, "Hf": 0.05, "Sc": 0.01, "Nb": 0.01}, "lowest_empty_state_shares": {"O": 0.34, "Si": 0.01, "Hf": 0.02, "Sc": 0.02, "Nb": 0.61}, "threshold_shift_V": -0.659, "largest_force_left_eV_per_angstrom": 0.111, "dopants": {"Nb": {"effective_coordination_number": 4.37, "oxygen_bond_angstrom": 1.899, "share_of_its_oxygens_on_Si": 0.22, "share_of_its_oxygens_on_Hf": 0.67}, "Sc": {"effective_coordination_number": 4.93, "oxygen_bond_angstrom": 2.066, "share_of_its_oxygens_on_Si": 0.17, "share_of_its_oxygens_on_Hf": 0.78}}, "Si_O_Si_bridges": 45, "oxygens_on_one_Si": 6, "O_O_bonds": 0}, "structure_from_the_learned_potentials": {"cell_angstrom": [10.5, 10.5, 29.0], "elements": "O Si O Si O O O Si O O Si Si O O Si Si O Si O Si O O O O O O Si O O Si Si O Si O O O O O O O O O Si O Si Si Si Si O O O O O O O O Si Si O O O O Si Si O O Si O O O O Si O O Hf O Hf O O O O O O O Hf Hf O Hf O O O O O O O O O O O Hf O Hf O O O Hf Hf O Hf O Hf O O O O Hf O O O O O Hf Hf Hf O Hf O Hf O O O O O Hf Hf O Hf Hf Hf O Hf O Hf O Sc Sc O O O Sc Sc O O O Sc O Nb O O O Nb Sc O O O O", "tags": "1001101011100111000101100011100111001000000110010111100010001011001111101211211111111112221221112222222121112221222121212221111122212112222111221111111111111111111111", "positions_angstrom": [[6.106, 0.883, 12.227], [8.084, 5.656, 6.642], [2.458, 1.23, 7.839], [0.885, 1.621, 11.791], [4.08, 6.326, 10.028], [4.621, 7.228, 5.547], [2.642, 3.114, 9.84], [8.967, 0.831, 7.227], [3.216, 7.28, 12.643], [5.898, 8.074, 10.473], [3.145, 3.366, 11.351], [7.81, 8.662, 6.844], [7.625, 8.585, 8.477], [8.18, 6.92, 10.71], [3.034, 6.419, 11.267], [6.606, 9.192, 9.551], [8.011, 5.58, 8.271], [2.859, 3.557, 5.809], [8.404, 7.239, 6.315], [6.807, 7.273, 11.577], [5.014, 1.647, 7.285], [6.935, 8.604, 12.744], [10.018, 2.451, 11.604], [6.356, 9.006, 6.212], [0.539, 3.223, 8.007], [4.599, 8.04, 8.011], [6.089, 2.297, 11.383], [9.208, 4.601, 10.437], [3.773, 5.749, 14.6], [5.016, 5.669, 5.962], [3.93, 6.607, 8.437], [7.501, 10.056, 10.598], [1.214, 7.393, 9.223], [2.91, 4.893, 11.777], [9.648, 1.973, 6.278], [4.716, 5.544, 7.539], [1.162, 0.893, 10.353], [10.43, 6.488, 8.995], [6.643, 5.344, 5.877], [5.637, 10.237, 8.801], [2.336, 6.854, 8.195], [2.965, 3.714, 7.421], [6.07, 1.26, 8.432], [6.138, 6.036, 12.293], [2.549, 6.627, 13.992], [10.417, 3.417, 6.488], [4.815, 8.59, 6.482], [10.026, 9.877, 12.701], [9.85, 0.458, 8.521], [10.034, 9.588, 11.083], [8.564, 0.08, 12.986], [9.295, 4.409, 13.141], [1.672, 7.063, 10.727], [3.967, 4.629, 5.214], [7.546, 1.38, 7.785], [0.984, 8.976, 9.086], [7.225, 10.195, 12.187], [3.644, 0.997, 6.696], [3.87, 9.921, 6.266], [9.304, 4.615, 6.258], [4.689, 3.049, 11.71], [1.226, 3.705, 5.506], [8.951, 5.957, 9.586], [8.96, 3.669, 11.735], [8.76, 9.914, 6.439], [3.258, 1.998, 5.45], [0.196, 10.233, 9.718], [6.179, 10.479, 14.914], [6.04, 2.136, 9.774], [7.421, 3.131, 11.763], [0.683, 0.509, 12.96], [2.073, 2.758, 8.373], [3.264, 2.766, 18.127], [3.345, 9.113, 21.964], [5.24, 1.634, 15.474], [8.62, 5.096, 20.259], [1.593, 7.999, 22.249], [6.881, 6.552, 14.897], [4.621, 0.166, 18.925], [8.323, 1.685, 17.632], [1.088, 9.718, 16.592], [5.426, 5.189, 16.477], [7.061, 9.959, 18.767], [1.57, 5.296, 19.737], [3.373, 1.452, 19.667], [3.294, 6.534, 19.65], [7.26, 7.044, 18.03], [10.344, 0.086, 23.352], [8.592, 4.184, 23.778], [5.091, 4.183, 23.785], [8.503, 8.805, 16.182], [8.595, 1.378, 23.727], [1.595, 9.438, 23.776], [5.089, 7.763, 20.078], [10.408, 7.506, 18.037], [1.592, 7.787, 20.164], [10.342, 9.114, 21.963], [8.592, 9.436, 23.778], [5.092, 6.626, 23.728], [3.344, 5.333, 23.354], [10.34, 1.336, 21.767], [3.345, 0.083, 23.355], [1.59, 6.628, 23.721], [8.573, 2.068, 20.086], [1.589, 1.379, 23.724], [10.412, 1.304, 19.652], [10.167, 6.142, 19.704], [10.082, 4.348, 18.208], [6.843, 0.084, 23.354], [3.346, 3.864, 21.963], [8.591, 2.748, 22.252], [10.0, 9.989, 18.995], [6.839, 3.865, 21.965], [3.345, 1.337, 21.772], [5.094, 9.434, 23.781], [1.582, 3.961, 18.22], [6.838, 6.587, 21.772], [1.848, 0.133, 19.535], [6.84, 9.115, 21.962], [1.52, 2.644, 20.093], [10.343, 6.586, 21.768], [8.592, 7.999, 22.252], [6.842, 5.333, 23.356], [1.324, 8.988, 18.524], [3.192, 5.332, 17.792], [7.41, 5.593, 16.627], [6.994, 4.447, 18.316], [6.828, 1.413, 19.12], [1.596, 4.186, 23.778], [3.344, 6.587, 21.77], [5.096, 1.377, 23.73], [8.563, 4.109, 15.785], [8.594, 6.625, 23.722], [4.972, 3.988, 18.123], [6.965, 6.006, 19.797], [10.344, 3.862, 21.963], [5.093, 7.997, 22.253], [1.595, 2.748, 22.251], [10.344, 5.334, 23.351], [4.961, 5.257, 19.715], [6.838, 8.637, 15.154], [5.797, 2.178, 17.36], [5.092, 2.746, 22.255], [6.842, 1.339, 21.77], [0.015, 8.253, 15.61], [8.594, 8.698, 18.338], [10.132, 1.82, 15.393], [5.209, 2.542, 19.999], [10.266, 8.684, 13.72], [5.614, 5.117, 14.029], [3.849, 6.79, 16.431], [5.704, 3.204, 14.425], [0.665, 1.999, 17.751], [1.199, 5.766, 13.675], [1.439, 1.074, 15.933], [0.894, 4.093, 15.994], [9.503, 2.793, 16.829], [3.221, 7.972, 18.126], [2.16, 2.476, 12.276], [2.179, 7.536, 15.285], [10.332, 4.935, 14.688], [5.284, 8.921, 18.461], [3.305, 1.366, 15.483], [8.609, 7.65, 20.117], [5.336, 8.252, 16.447], [9.644, 6.386, 15.54]]}, "structure_after_r2SCAN": {"cell_angstrom": [10.5, 10.5, 29.0], "elements": "O Si O Si O O O Si O O Si Si O O Si Si O Si O Si O O O O O O Si O O Si Si O Si O O O O O O O O O Si O Si Si Si Si O O O O O O O O Si Si O O O O Si Si O O Si O O O O Si O O Hf O Hf O O O O O O O Hf Hf O Hf O O O O O O O O O O O Hf O Hf O O O Hf Hf O Hf O Hf O O O O Hf O O O O O Hf Hf Hf O Hf O Hf O O O O O Hf Hf O Hf Hf Hf O Hf O Hf O Sc Sc O O O Sc Sc O O O Sc O Nb O O O Nb Sc O O O O", "tags": "1001101011100111000101100011100111001000000110010111100010001011001111101211211111111112221221112222222121112221222121212221111122212112222111221111111111111111111111", "positions_angstrom": [[6.159, 0.902, 12.216], [8.084, 5.656, 6.642], [2.458, 1.23, 7.839], [0.897, 1.599, 11.761], [4.116, 6.312, 10.01], [4.621, 7.228, 5.547], [2.645, 3.12, 9.832], [8.967, 0.831, 7.227], [3.35, 7.318, 12.57], [5.931, 8.077, 10.461], [3.15, 3.375, 11.343], [7.81, 8.662, 6.844], [7.625, 8.585, 8.477], [8.224, 6.897, 10.695], [3.076, 6.423, 11.241], [6.625, 9.212, 9.557], [8.011, 5.58, 8.271], [2.859, 3.557, 5.809], [8.404, 7.239, 6.315], [6.852, 7.268, 11.544], [5.014, 1.647, 7.285], [7.016, 8.595, 12.691], [9.996, 2.367, 11.556], [6.356, 9.006, 6.212], [0.539, 3.223, 8.007], [4.599, 8.04, 8.011], [6.111, 2.315, 11.375], [9.239, 4.547, 10.358], [3.945, 5.741, 14.49], [5.016, 5.669, 5.962], [3.93, 6.607, 8.437], [7.527, 10.079, 10.591], [1.215, 7.394, 9.226], [2.932, 4.903, 11.758], [9.648, 1.973, 6.278], [4.716, 5.544, 7.539], [1.196, 0.888, 10.32], [10.43, 6.488, 8.995], [6.643, 5.344, 5.877], [5.637, 10.237, 8.801], [2.336, 6.854, 8.195], [2.965, 3.714, 7.421], [6.07, 1.26, 8.432], [6.177, 6.036, 12.253], [2.729, 6.654, 13.926], [10.417, 3.417, 6.488], [4.815, 8.59, 6.482], [10.092, 9.837, 12.675], [9.85, 0.458, 8.521], [10.052, 9.583, 11.057], [8.638, 0.048, 12.982], [9.443, 4.425, 13.018], [1.702, 7.062, 10.721], [3.967, 4.629, 5.214], [7.546, 1.38, 7.785], [0.984, 8.976, 9.086], [7.278, 10.211, 12.191], [3.644, 0.997, 6.696], [3.87, 9.921, 6.266], [9.304, 4.615, 6.258], [4.684, 3.021, 11.687], [1.226, 3.705, 5.506], [8.968, 5.935, 9.57], [9.001, 3.639, 11.671], [8.76, 9.914, 6.439], [3.258, 1.998, 5.45], [0.208, 10.238, 9.704], [6.442, 10.463, 14.754], [6.055, 2.145, 9.766], [7.442, 3.167, 11.74], [0.759, 0.464, 12.914], [2.073, 2.758, 8.373], [3.585, 2.793, 17.933], [3.682, 9.112, 21.776], [5.494, 1.597, 15.338], [8.952, 5.109, 20.064], [1.929, 7.998, 22.061], [7.192, 6.577, 14.739], [4.919, 0.194, 18.697], [8.624, 1.629, 17.48], [1.342, 9.727, 16.434], [5.749, 5.229, 16.276], [7.359, 9.97, 18.661], [1.892, 5.3, 19.554], [3.699, 1.482, 19.472], [3.617, 6.534, 19.473], [7.574, 7.07, 17.873], [10.68, 0.085, 23.164], [8.929, 4.182, 23.59], [5.428, 4.182, 23.598], [8.778, 8.838, 16.08], [8.931, 1.377, 23.539], [1.932, 9.436, 23.588], [5.408, 7.763, 19.899], [10.726, 7.541, 17.84], [1.905, 7.787, 19.976], [10.679, 9.112, 21.775], [8.928, 9.434, 23.59], [5.429, 6.625, 23.54], [3.681, 5.332, 23.166], [10.677, 1.335, 21.58], [3.682, 0.082, 23.167], [1.926, 6.626, 23.533], [8.911, 2.096, 19.905], [1.926, 1.378, 23.537], [10.741, 1.308, 19.479], [10.495, 6.158, 19.517], [10.404, 4.379, 17.999], [7.18, 0.083, 23.166], [3.682, 3.862, 21.775], [8.928, 2.747, 22.064], [10.327, 9.994, 18.852], [7.176, 3.863, 21.777], [3.681, 1.336, 21.584], [5.43, 9.433, 23.594], [1.895, 3.97, 18.038], [7.174, 6.586, 21.584], [2.176, 0.156, 19.347], [7.177, 9.114, 21.774], [1.848, 2.661, 19.898], [10.679, 6.585, 21.58], [8.928, 7.998, 22.064], [7.178, 5.331, 23.168], [1.652, 9.009, 18.357], [3.499, 5.35, 17.606], [7.778, 5.632, 16.461], [7.32, 4.46, 18.114], [7.144, 1.427, 18.967], [1.932, 4.184, 23.59], [3.681, 6.586, 21.583], [5.433, 1.376, 23.542], [8.8, 4.053, 15.618], [8.931, 6.624, 23.534], [5.297, 4.009, 17.909], [7.289, 6.007, 19.616], [10.681, 3.86, 21.775], [5.43, 7.995, 22.065], [1.931, 2.747, 22.063], [10.68, 5.332, 23.163], [5.28, 5.263, 19.508], [7.136, 8.631, 15.014], [6.109, 2.184, 17.183], [5.429, 2.745, 22.067], [7.178, 1.337, 21.582], [0.241, 8.224, 15.554], [8.892, 8.74, 18.206], [10.365, 1.799, 15.233], [5.53, 2.557, 19.82], [10.353, 8.615, 13.648], [5.822, 5.106, 14.017], [4.138, 6.823, 16.289], [5.878, 3.173, 14.289], [0.965, 2.011, 17.563], [1.321, 5.893, 13.611], [1.688, 1.051, 15.744], [1.134, 4.063, 15.757], [9.773, 2.767, 16.674], [3.543, 7.99, 17.967], [2.129, 2.51, 12.259], [2.424, 7.573, 15.22], [10.498, 4.932, 14.557], [5.592, 8.938, 18.291], [3.566, 1.318, 15.353], [8.945, 7.653, 19.941], [5.629, 8.263, 16.294], [9.816, 6.336, 15.533]]}, "run_times": ["melt and quench of 2 cells with the learned potential PET-MAD, 64 runs (166 atoms): 2,977 to 4,756 s each on 4 vCPUs (AMD EPYC, Intel Xeon).", "r²SCAN relaxation, 128 runs (166 atoms): 106 to 1,069 s each on 16 vCPUs (AMD EPYC, Intel Xeon).", "HSE06 single point, 4 runs (166 atoms): 467 to 502 s each on 16 vCPUs (AMD EPYC)."]}